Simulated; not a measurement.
{"formula": "Ba2InTaS6", "space_group": "P2_1/c", "property": "orbital make-up of the electronic states", "method": {"name": "r²SCAN+rVV10, with Löwdin's projections of the states", "program": "our DFT code", "known_error": "In our tests on 61 crystals, our DFT code and VASP agreed within 0.05 eV on a centre and 1 point on a share nine times in ten, but another choice of orbitals often changes a share by 10 to 60% of itself, and typically moves a centre by 0.1 eV, or by 0.3 for an early metal's d and 0.7 for a metal's p."}, "notes": ["Our DFT code projects the states on free atoms' orbitals, made orthogonal by Löwdin's method, and our own script averages over energy, so counts and shares are approximate.", "A shell's centre is the mean energy of the middle 80% of its filled states, over all its element's atoms, and its marks are the means around their 10% and 90% points. Its count includes its share of the bonds, so a formally empty shell has one too.", "Energies are from the valence-band top, and states are counted down to −17 eV. A shell may have gaps between its marks, so its centre is a mean and needn't be a level. Weight in a distant band can pull a mark far out, and the centre too.", "The shares of the highest filled and the lowest empty state are means over any states that are degenerate with them. Those within 0.3 eV can differ, since a flatter band nearby can outweigh that state.", "The rest of the states lies in shells that aren't named, such as most elements' outer s, or in no orbital, as between the atoms. Most metals' empty p shells aren't projected on, so their neighbours' counts and shares take in part of that weight.", "The empty d shell of Ba is projected on for the shares, and not for the counts.", "The d shell of Ba is wide enough to take in part of the neighbours' states, so its weight in the filled states can be too high.", "These states are calculated without spin–orbit coupling, which would split Ba 5p, In 5p and Ta 5d.", "The remaining notes are on the crystal's structure and ground state.", "The gap in r²SCAN+rVV10 is typically 20 to 30% too narrow, by our tests."], "values": {"filled_shells": {"Ba 5p": {"electrons_per_atom": 6.0, "centre_eV": -11.65, "lower_mark_eV": -12.6, "upper_mark_eV": -10.8}, "In 5s": {"electrons_per_atom": 0.9, "centre_eV": -6.78, "lower_mark_eV": -12.9, "upper_mark_eV": -2.8}, "In 5p": {"electrons_per_atom": 1.6, "centre_eV": null, "lower_mark_eV": null, "upper_mark_eV": -1.9}, "Ta 5d": {"electrons_per_atom": 3.5, "centre_eV": null, "lower_mark_eV": null, "upper_mark_eV": -1.8}, "S 3p": {"electrons_per_atom": 4.9, "centre_eV": -1.83, "lower_mark_eV": -4.2, "upper_mark_eV": -0.3}}, "shares_within_0.3_eV_of_the_valence_band_top_percent": {"S 3p": 92, "Ba 5d": 3, "Ta 5d": 1, "the rest": 3}, "shares_within_0.3_eV_of_the_conduction_band_bottom_percent": {"Ta 5d": 38, "In 5s": 23, "S 3p": 23, "Ba 5d": 3, "In 5p": 1, "the rest": 12}, "shares_of_the_highest_filled_state_percent": {"S 3p": 97, "the rest": 2}, "shares_of_the_lowest_empty_state_percent": {"Ta 5d": 34, "S 3p": 25, "In 5s": 25, "Ba 5d": 3, "the rest": 13}}, "structure": {"cell": {"a": 6.936, "b": 7.019, "c": 12.107, "beta": 124.91}, "sites": [["Ba", "4e", 0.2619, 0.0559, 0.749], ["In", "2a", 0, 0, 0], ["Ta", "2d", 0.5, 0, 0.5], ["S", "4e", 0.1921, -0.0018, 0.2591], ["S", "4e", 0.2512, 0.699, 0.0353], ["S", "4e", 0.3359, 0.2128, 0.0335]], "relaxed_in": "r²SCAN+rVV10", "starting_structure": "a calculated one from the Alexandria database"}, "ground_state": {"method": "r²SCAN+rVV10", "program": "our DFT code", "energy_above_hull_meV_per_atom": 69, "magnetic_order": "none"}, "notes_on_the_results": {"notes": ["Part of In 5p lies far down, among the s bands, which pull its lower mark down to −12.6 eV, and can pull its centre too, which comes out at −6.78 eV, so neither is given as a value.", "Part of Ta 5d lies far down, among the s bands, which pull its lower mark down to −10.1 eV, and can pull its centre too, which comes out at −3.59 eV, so neither is given as a value.", "The highest energy at which Ba 5p holds most of the states is −11.06 eV, with no empty range between that and the next filled states."]}, "run_times": {"this_property": ["Our DFT code, r²SCAN+rVV10 single point with density of states, 2 runs (20 atoms, 48 k-points, 384-point k-mesh for the density of states): 55 to 58 s each on 16 vCPUs (AMD EPYC).", "Of these, the runs added for the analysis of the shells (methods run: r²SCAN+rVV10) used 15 vCPU-minutes.", "Of these, the runs added for the analysis of the band edges (methods run: r²SCAN+rVV10) used 15 vCPU-minutes.", "A calculation may also rest on runs that weren't added for it."]}}